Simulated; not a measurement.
{"formula": "CoTeO3", "space_group": "Pnma", "property": "relaxed structure and formation energy", "method": {"name": "r²SCAN+U (U = 2.3 eV on Co)", "program": "our DFT code", "known_error": "On oxides and halides with a U in our tests, it missed measured formation enthalpies by 0.03 eV per atom and volumes by 1% on average. Its competing phases and elements may have used one too. Put on one zero, their energies agreed within 0.13 meV per atom in nine of ten, but about one magnetic run in fifty ended in another state."}, "notes": ["A learned potential took the relaxation's first steps, and DFT finished it. No distortion of lower symmetry was looked for, except any that an order of spins or orbitals brings, so the crystal may be unstable against one.", "The values with spin–orbit coupling rest on a further run, with no atom moved and the spins started along c. All the others leave it out. In our tests on six compounds, our DFT code and VASP differed by 0.01 eV per atom on average in the coupling's effect on the formation energy.", "The hull is built from a list of measured and predicted phases of these elements, in the same method. Most of those were relaxed by a learned potential and then loosely by DFT, which in a few left the potential's cell as it was.", "The energies of the metals with a U, and of O₂, F₂ and Cl₂, each have a shift that is fitted to measured formation enthalpies.", "A label such as O1 counts that element's sites, in the structure's order.", "The formation energy is relative to Co's fitted energy, trigonal Te and O₂'s fitted energy.", "Our list of phases has no other structure of this formula, so none was compared.", "In our tests on oxides, the gap in r²SCAN with a U missed measured ones by 0.5 eV on average, and was about as often too wide as too narrow.", "r²SCAN+U can choose the wrong magnetic order, or give one to a crystal that really has none."], "caution": "Some of these results are doubtful; see the notes after them.", "values": {"formation_energy_eV_per_atom": -1.212, "energy_above_hull_meV_per_atom": 41, "band_gap_eV": 2.84, "gap_is_direct": true, "least_direct_gap_eV": 2.84, "density_g_per_cm3": 6.41, "volume_Å3_per_atom": 12.16, "magnetic_order": "antiferromagnetic", "kind_of_order_is_decided_in_this_method": true, "net_moment_μB_per_formula_unit": 0.0, "formation_energy_with_spin_orbit_eV_per_atom": -1.201, "band_gap_with_spin_orbit_eV": 2.79, "dimensions_of_bonding": 3, "is_polar": false, "nearest_neighbours_Å": {"Te–O": 1.91, "Co–O": 2.09}, "neighbours": {"Co": "6 O (2 at 2.09, 2 at 2.10 and 2 at 2.31 Å) [CoO₆ octahedron, uneven bonds, angles 84 to 96°]", "Te": "3 O (1 at 1.91 and 2 at 1.93 Å) [TeO₃ trigonal pyramid]", "O1": "1 Te at 1.91 Å and 2 Co at 2.10 Å", "O2": "1 Te at 1.93 Å and 2 Co at 2.09 and 2.31 Å"}, "shortest_distances_of_other_pairs_Å": {"Co–Co": 3.77}, "lowest_mixture_of_other_formulas": [{"formula": "Co2Te3O8", "space_group": "C2/c", "share_of_atoms": 0.867, "formation_energy_eV_per_atom": -1.256, "structure_is_from": "the Materials Project"}, {"formula": "CoO", "space_group": "P6_3mc", "share_of_atoms": 0.133, "formation_energy_eV_per_atom": -1.233, "structure_is_from": "the Materials Project"}], "energy_above_that_mixture_meV_per_atom": 41}, "structure": {"cell": {"a": 6.026, "b": 7.54, "c": 5.352}, "sites": [["Co", "4a", 0, 0, 0], ["Te", "4c", 0.0099, 0.25, 0.4867], ["O", "4c", 0.4488, 0.25, 0.6635], ["O", "8d", 0.1837, 0.565, 0.6331]], "relaxed_in": "r²SCAN+U (U = 2.3 eV on Co)", "before_relaxation": {"source": "a calculated one from the Materials Project", "space_group": "Pnma", "cell": {"a": 6.067, "b": 7.568, "c": 5.397}, "sites": [["Co", "4a", 0, 0, 0], ["Te", "4c", 0.0138, 0.25, 0.4877], ["O", "4c", 0.4475, 0.25, 0.6607], ["O", "8d", 0.1824, 0.5643, 0.6362]]}}, "measured": ["The measured Néel temperature is 78 K, from the magnetic susceptibility (quoted by Iasir et al., arXiv:1910.09923, 2019)."], "notes_on_the_results": {"notes": ["The CoO in the mixture lies 4 meV per atom below its usual form, which is in space group Fm-3m (COD 1533087).", "The relaxed crystal is itself among the listed phases, one from the Materials Project, and the Materials Project or the COD lists a sample in its space group.", "Occupations of the d shells' natural orbitals, out of 1 for each spin, with U = 2.3 eV on Co: Co, majority 1.00 × 3, 0.99 × 2 and minority 0.99 × 2, 0.13, 0.09, 0.04.", "The electrons with a U may settle in several states, and this is the lowest that a search found in this cell.", "The band gap is direct, at Γ."]}, "run_times": {"relaxation_and_ground_state": ["Our DFT code, r²SCAN+U single point, 17 runs: from 9 s (20 atoms, 36 k-points, light settings) to 42 s (40 atoms, 18 k-points, spin-polarised, light settings) on 4 vCPUs (AMD EPYC), summing to 5.7 min.", "Our DFT code, r²SCAN+U single point, 13 runs (spin-polarised): from 10 s (20 atoms, 36 k-points, light settings) to 35 s (20 atoms, 160 k-points) on 16 vCPUs (AMD EPYC), summing to 4.0 min.", "Our DFT code, r²SCAN+U search for the lowest filling of the orbitals, 2 runs (20 atoms, 12 k-points, spin-polarised, light settings): 20 s to 4.6 min each on 4 vCPUs (AMD EPYC).", "Our DFT code, r²SCAN+U relaxation (20 atoms, 54 k-points, spin-polarised, 8 steps): 19 s on 16 vCPUs (AMD EPYC).", "Our DFT code, r²SCAN+U single point with band energies, 3 runs (20 atoms, spin-polarised): from 11 s (24 k-points, bands at 15 k-points) to 26 s (160 k-points, bands at 96 k-points) on 16 vCPUs (AMD EPYC), summing to 55 s.", "Our DFT code, r²SCAN+U+SOC single point with band energies (20 atoms, 24 k-points, bands at 15 k-points): 1.7 min on 16 vCPUs (AMD EPYC).", "Together these used 2.5 vCPU-hours."]}}